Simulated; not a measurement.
{"step": "(CH3)2NNH2* → N(CH3)2* + NH2*", "covered_by": "acac*, 4 in the cell, or 2.3 a nm²", "abbreviations": {"acac": "acetylacetonate, C5H7O2"}, "face": "Mo(110)", "about": "Part of a network of reactions for the thermal atomic layer deposition of Mo on itself. The slab was cut from the crystal at rev-vdW-DF2's lattice (a = 3.149 Å), and is 6.7 Å thick, with its lowest 50% of atoms held. In rev-vdW-DF2's tests of this slab with Cl, CO and an adatom, a finer k-mesh than the energies' moved an energy of adsorption by up to 0.03 eV (1.5%), a wider cell (where the site was the same) by 0.02 eV (0.8%), and more held layers by 0.02 eV (0.9%), where the percentages are of those energies' mean size. ", "method": "Plane-wave PAW DFT in our DFT code. rev-vdW-DF2 made the structures and vibrations, from starts that learned potentials proposed, and r²SCAN+rVV10, optB88-vdW and RPBE are single points on those structures. optB88-vdW is close kin to rev-vdW-DF2, so their agreement shows little. RPBE has no dispersion, so it binds large fragments too weakly, to the slab and to each other. A star marks what is adsorbed. Energies are electronic, with no zero-point energy unless they say so. PET-MAD ran with D3 dispersion. The slab is Mo100, with its lowest 50 atoms held, in a cell of 1.75 nm² by 25 Å, with a dipole correction. Its k-mesh is 2×2 shifted for structures and 3×3 for energies, which are extrapolated from a Gaussian smearing of 0.2 eV. Each energy had a search for lower electronic states. rev-vdW-DF2's also tested for a magnet, and the other methods have spin only where it found one. In a bond or a structure the slab's atoms are marked (s) and the layer's (l), and z is from the slab's highest atom under the layer alone. Atoms count as bonded within 1.22 times the sum of their covalent radii plus 0.1 Å, and hollows of different stacking aren't told apart. Wavenumbers are with the slab held still, so by the reduced mass the stretch of a bond to one of its atoms is too low, by up to about half where that atom is much the lighter. The layer is held still too, so the stretch of a heavy atom's bond to one of its light atoms can be several times too low. The layer's copies are spectators, and whatever the equation names is added to them. Every structure has that same count, which stay whole on the slab but are arranged anew, and its energy is taken against the layer alone, as its own search arranged it, which needn't be the lowest way. What is added can squeeze the spectators into the rest of a small cell, which can cost more than on a wide face at this coverage. Only a metal atom that is added, bare or in a complex, may bond to spectators, and not if one of its ligands is their like. Any other bond to one counts as another species, and so as another step. Whether such a layer would form, or last at a process's temperature, isn't tested here. Each reactant and product is at its lowest found, in a cell of its own with the whole layer.", "the_layer_alone_in_rev-vdW-DF2": {"copies_by_their_bonds": {"C to 1 Mo (×2); C to 2 Mo; O to 2 Mo (×2)": 3, "C to 2 Mo (×3); O to 2 Mo; O to 3 Mo": 1}}, "search": "The learned potential PET-MAD began 18 scans and 40 guesses with the bonds half made, tried tops in 64 further arrangements of the spectators, and refined the lowest. DFT tried 3 of its lowest paths, and a lower one may exist. Moves between sites, of the spectators too, are taken to be faster than the step.", "known_errors": ["Against 15 barriers of small molecules on Ru, Rh, Ir and NiAl, derived from measurements (three are those of functionals that match molecular beams, one of them RPBE), the mean absolute error was 0.41 eV (46% of the mean size) in rev-vdW-DF2, 0.50 (55%) in r²SCAN+rVV10, 0.35 (39%) in optB88-vdW and 0.16 (18%) in RPBE. On average rev-vdW-DF2 put the 7 from the gas 0.56 eV (77%) too low, the 5 splittings on the surface 0.29 eV (31%) too low and the 3 recombinations 0.28 eV (22%) too high. In rev-vdW-DF2, 29 differences between them of over 0.2 eV (0.87 on average) were 58% off, and 86% had the right sign. So rev-vdW-DF2 missed our pass mark (0.2 eV and 25%, with differences under 50% off and 85% right in sign). RPBE met it. Trends between faces are barely tested. No measured case had a halogen, a precursor or a large ligand, or was on Mo or a silicide.", "That check is of clean faces. Among spectators only two values were checked, water's binding among O on Ru and CO's barrier to burning among O on Rh (with 0.44 of a layer, against the measured 0.5), and the mean absolute error was 0.18 eV (20% of the mean size) in rev-vdW-DF2, 0.33 (37%) in r²SCAN+rVV10, 0.18 (21%) in optB88-vdW and 0.27 (30%) in RPBE. These are too few for a pass.", "A lower arrangement may exist. A fragment that is no step's reactant has seldom had such a start.", "Of 161 random states and tops on covered faces, a search twice as long from another seed found one lower by over 0.1 eV for 29 (18%), by 1.12 eV at most, and only a higher one for 25. It found one for 1 of the 2 that had none.", "In 14 random cases with no spin in the narrower cells, VASP's r²SCAN+rVV10 gave the saddles' heights over their two ends within 0.008 eV of this program's on average (1.0% of their mean size), and 0.04 eV at worst."], "outcome": "The top is a saddle that was converged on DFT's forces, with a negative curvature along its mode. DFT relaxations from its two sides gave the structures before and after it. Those could stop at 0.05 eV/Å, so either may be a shelf and no true minimum.", "top_above_the_reactants_eV": {"covered": {"rev-vdW-DF2": 0.45, "r²SCAN+rVV10": 0.52, "optB88-vdW": 0.42, "RPBE": 0.46, "range": "0.10 eV, 22% of their mean size (0.10 eV without RPBE)"}, "clean": {"rev-vdW-DF2": 0.34, "r²SCAN+rVV10": 0.45, "optB88-vdW": 0.29, "RPBE": 0.32}}, "top_above_the_free_molecule_eV": {"covered": {"rev-vdW-DF2": -0.75, "r²SCAN+rVV10": -0.86, "optB88-vdW": -0.77, "RPBE": 1.08, "range": "1.94 eV, 224% of their mean size (0.11 eV without RPBE)", "signs": "differ, but only by RPBE's"}, "clean": {"rev-vdW-DF2": -1.44, "r²SCAN+rVV10": -1.52, "optB88-vdW": -1.51, "RPBE": -0.29}}, "rise_of_the_top_from_the_clean_face_eV": {"rev-vdW-DF2": 0.69, "r²SCAN+rVV10": 0.66, "optB88-vdW": 0.74, "RPBE": 1.37, "range": "0.71 eV, 82% of their mean size (0.08 eV without RPBE)", "signs": "agree"}, "rates": {"about": "By transition-state theory, at kT/h over the highest in free energy of the top and the two sides, with no tunnelling, diffusion or count of equivalent paths. Where two fragments meet, a constant is per site, and is to be multiplied by both coverages. The adsorbate's atoms vibrate harmonically on a rigid slab, with imaginary modes and those under 50 cm⁻¹ raised to that, which understates the entropy of what is loosely bound. They leave out the layer's own vibrations and the entropy of its arrangements. The products apart have no energy here, so no rise to them is counted.", "°C": [200, 300, 400], "forward": {"rev-vdW-DF2_zero_point_change_to_the_top_eV": -0.11, "rev-vdW-DF2_prefactor_over_the_top_at_300_°C_per_s": "1.6e+13", "log10_rate_constant_per_s": {"rev-vdW-DF2": [9.4, 10.2, 10.7], "r²SCAN+rVV10": [8.7, 9.5, 10.1], "optB88-vdW": [9.8, 10.5, 10.9], "RPBE": [9.4, 10.1, 10.6], "range": [1.1, 1.0, 0.8], "range_without_RPBE": [1.1, 1.0, 0.8]}}, "from_the_gas": {"about": "Of an ideal gas that is trapped at every collision, and then either leaves or takes this step, on 15 sites a nm². It assumes a free way to where the path begins, which may be a ready hole in the layer, so the real chance may be orders of magnitude lower.", "collisions_per_site_and_s_at_10_Pa": [10000.0, 9500.0, 8700.0], "log10_chance_per_collision_if_the_way_in_is_free": {"rev-vdW-DF2": [0.0, 0.0, -0.1], "r²SCAN+rVV10": [0.0, 0.0, 0.0], "optB88-vdW": [0.0, 0.0, -0.1], "RPBE": [-16.6, -14.5, -13.0], "range": [16.6, 14.5, 13.0], "range_without_RPBE": [0.0, 0.0, 0.1]}}}, "in_rev-vdW-DF2": {"apart": {"(CH3)2NNH2*": "N to 1 Mo (×2)", "NH2*": "N to 2 Mo"}, "along_the_path": {"before": {"eV_against_the_top_on_the_structures_mesh": -0.34, "parting_N5–N10_Å": 1.48, "bonded": "N to 1 Mo (×2)"}, "top": {"eV_against_the_top_on_the_structures_mesh": 0.0, "parting_N5–N10_Å": 1.84, "bonded": "N to 1 Mo (×2)"}, "after": {"eV_against_the_top_on_the_structures_mesh": -1.86, "parting_N5–N10_Å": 3.93, "bonded": "N to 1 Mo; N to 2 Mo"}}, "at_the_top": {"bonds_to_the_slab_Å": {"N5–Mo(s)": [2.26], "N10–Mo(s)": [2.12]}, "own_bonds_Å": {"C1–N5": 1.46, "N5–C6": 1.47}, "bader_charge_e": -0.19, "bader_charges_e": {"C1": 0.3, "N5": -0.79, "C6": 0.28, "N10": -0.87}, "work_function_eV": {"the_layer_alone": 3.74, "with_it": 3.36}, "wavenumbers_cm-1": "507i 103 116 152 190 204 243 301 319 364 454 500 584 837 865 924 986 1060 1099 1126 1178 1345 1380 1396 1417 1430 1441 1457 2781 2882 2892 2971 2976 3060 3233 3376", "to_the_nearest_spectators_Å": ["H11–O(l) 2.03", "H2–H(l) 2.33", "H9–O(l) 2.69"], "structure_Å": "C1 0.00 0.00 2.80; H2 0.55 -0.74 2.18; H3 0.44 0.00 3.82; H4 -1.05 -0.32 2.86; N5 0.08 1.33 2.19; C6 -0.38 2.34 3.14; H7 0.08 2.18 4.14; H8 -0.13 3.34 2.77; H9 -1.48 2.28 3.24; N10 1.90 1.58 2.00; H11 2.05 2.49 2.45; H12 2.28 0.83 2.60; Mo(s) -0.45 1.55 0.00; Mo(s) 2.29 1.51 -0.09; O(l) 2.76 4.22 1.65; H(l) 2.40 -1.97 2.90; O(l) -3.56 2.87 1.65"}}, "notes": ["Some of the clean face's values are from a cell of another width.", "In RPBE the reactant lies above the free molecule at this structure, so barriers and rates from that state mean little there."], "doubts": ["The barrier to getting through the layer from the gas has no estimate here, and may be what limits this step."], "run_times": ["a search for a fragment's layers with the learned potential PET-MAD (212 atoms): 4,289 s on 16 vCPUs (AMD EPYC).", "anneals by molecular dynamics, and relaxations with a learned potential, and not DFT (156 atoms): 136 s on one shared H100.", "relaxations with a learned potential, and not DFT (156 atoms): 3 s on one shared H100.", "rev-vdW-DF2 relaxation of a slab in our DFT code, 4 runs (156 atoms): 498 to 811 s each on 16 vCPUs (AMD EPYC).", "a run of our DFT code that needed more memory, 3 runs (156 to 168 atoms): 304 to 377 s each on 16 vCPUs (AMD EPYC).", "rev-vdW-DF2 single point on a slab in our DFT code, with a search for lower electronic states, 3 runs (156 to 168 atoms): 311 to 485 s each on 32 vCPUs (AMD EPYC).", "a search for a fragment's poses with the learned potential PET-MAD (112 atoms): 461 s on 16 vCPUs (AMD EPYC).", "a search for a step's saddles with the learned potential PET-MAD, 2 runs (112 to 168 atoms): 1,146 to 3,570 s each on 16 vCPUs (AMD EPYC).", "a search for a fragment's poses among spectators with the learned potential PET-MAD (168 atoms): 1,193 s on 16 vCPUs (Intel Xeon).", "rev-vdW-DF2 search for a saddle and its ends in our DFT code, with the learned potential PET-MAD choosing the steps (168 atoms): 2,550 s on 16 vCPUs (AMD EPYC).", "r²SCAN+rVV10 single point on a slab in our DFT code, with a search for lower electronic states, 2 runs (156 to 168 atoms): 420 to 518 s each on 16 vCPUs (AMD EPYC, Intel Xeon).", "optB88-vdW single point on a slab in our DFT code, with a search for lower electronic states, 2 runs (156 to 168 atoms): 179 to 184 s each on 16 vCPUs (AMD EPYC, Intel Xeon).", "RPBE single point on a slab in our DFT code, with a search for lower electronic states, 2 runs (156 to 168 atoms): 149 to 172 s each on 16 vCPUs (AMD EPYC, Intel Xeon).", "rev-vdW-DF2 single point on a slab in our DFT code, with a search for lower electronic states (156 atoms): 78 s on 16 vCPUs (AMD EPYC).", "rev-vdW-DF2 force constants of an adsorbate by finite differences in our DFT code, 2 runs (168 atoms): 1,259 to 1,610 s each on 16 vCPUs (AMD EPYC)."]}